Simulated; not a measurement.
{"formula": "Sc4C", "space_group": "P-3m1", "property": "magnetic ground state among collinear orders", "method": {"name": "r²SCAN", "program": "dft", "known_error": "On metals with no moment on V to Ni or in an f shell in our tests, it told rightly whether a magnet has a net moment or is an antiferromagnet in 4 of 7, gave moments to 7 of 18 that have no magnetic order, and made weak magnets' moments several times too large. Its competing phases and elements may have used any of our builds. Put on one zero, their energies agreed within 0.13 meV per atom in nine of ten, but about one magnetic run in fifty ended in another state."}, "notes": ["The moments are spins alone, and a site's is that within a sphere whose radius is about 0.4 of its atom's shortest bond.", "A label such as Sc2 counts that element's sites, in the structure's order.", "r²SCAN can give a metal moments that are too large, or that the real one lacks, and can choose the wrong order."], "caution": "Some of these results are doubtful; see the notes after them.", "structure": {"cell": {"a": 3.283, "c": 11.263}, "sites": [["Sc", "2d", "1/3", "2/3", 0.1095], ["Sc", "2d", "1/3", "2/3", 0.3867], ["C", "1a", 0, 0, 0]], "relaxed_in": "r²SCAN", "starting_structure": "a calculated one from the Alexandria database"}, "values": {"magnetic_order": "ferromagnetic", "kind_of_order_is_decided_in_this_method": false, "net_moment_μB_per_formula_unit": 1.39, "magnetisation_T": 0.15, "site_moments_μB": {"Sc2": 0.46}, "spin_polarisation_at_fermi_level_percent": -21, "list_of_orders": [{"order": "spins opposed in none of the Sc2–Sc2 pairs at 3.18 Å, none at 4.57 Å and all at 8.92 Å", "energy_meV_per_magnetic_atom": -0.1}, {"order": "parallel spins", "energy_meV_per_magnetic_atom": 0}, {"order": "spins opposed in 1/6 of the Sc2–Sc2 pairs at 3.18 Å, half at 4.57 Å and 5/6 at 8.92 Å (0.2 to 0.5 μB on Sc)", "energy_meV_per_magnetic_atom": 9.8}, {"order": "spins opposed in 1/3 of the Sc2–Sc2 pairs at 3.18 Å, all at 4.57 Å and 2/3 at 8.92 Å (0.2 μB on Sc)", "energy_meV_per_magnetic_atom": 33}, {"order": "spins opposed in all of the Sc2–Sc2 pairs at 3.18 Å, all at 4.57 Å and none at 8.92 Å (0.2 μB on Sc)", "energy_meV_per_magnetic_atom": 45}]}, "ground_state": {"method": "r²SCAN", "program": "dft", "energy_above_hull_meV_per_atom": 86}, "notes_on_the_results": {"notes": ["By their coarse meshes of k-points, the list's energies can be several meV off.", "The polarisation is averaged over about 0.1 eV, and is negative since it favours the minority spin.", "In a separate calculation of its elastic constants at 0 K, a strain lowered the structure's energy, so it came out mechanically unstable. These values are for it undistorted.", "The magnetic order is undecided, since the lowest states are too close to rank with confidence. One of them has opposed spins and no net moment, and the values are for another.", "This is the lowest state found from 12 collinear starts. The list's distances and energies, per magnetic atom, are from rougher runs with fewer k-points, on the structure relaxed from parallel spins. With the full k-points, and relaxed only where that promised a gain, the best other state lies 0.2 meV per magnetic atom higher. The list leaves out further states, from +33 up. The atoms that count as magnetic here are half of the Sc."]}}